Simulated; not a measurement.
{"formula": "K2GeAs2", "space_group": "Ibam", "property": "point defect", "of": {"defect": "Al on Ge's site"}, "method": {"name": "r²SCAN+rVV10 supercell at one k-point, searched from several starting structures in PBEsol, corrected for its size, and set against HSE06's band edges", "program": "VASP 6.6.1, with our DFT code for the band edges and the permittivity, and pydefect 0.10.1 for the correction", "known_error": "Twenty-four acceptors' levels were 0.26 eV from measured ones on average, and mostly too deep; formation energies were 0.5 eV off for Schottky and Frenkel pairs, nearly all in halides, and a like calculation of neutral oxygen vacancies was 0.8 eV off."}, "notes": ["Charges from +1 to −1 were calculated, in a supercell of 50 atoms whose images lie 12.3 Å apart. There, at one mean-value k-point, away from Γ, VASP relaxed nine defect structures with PBEsol, and then, with r²SCAN+rVV10, the best at each charge that the defect held. A relaxation stops, often at its first step in the second functional, once it is predicted to gain under 4 meV more in the first or 8 meV in the second, and that gain is counted. One that runs out of steps may have up to 50 meV left. The size correction (after Kumagai and Oba) uses a static permittivity of 7.2 to 16.5 by axis.", "Only the nearest neighbours are listed, so longer bonds may be left out."], "caution": "Some of these results are doubtful; see the notes after them.", "values": {"host_band_gap_eV": 1.57, "stable_charges": [0, -1], "further_charges_may_be_stable": true, "transition_levels": [{"charges": "0/-1", "above_valence_band_eV": null, "below_conduction_band_eV": null}], "formation_energy_with_fermi_level_at_valence_band_top_eV": {"+1": 1.02, "0": null, "-1": 0.94}, "formation_energy_with_fermi_level_in_mid_gap_eV": 0.15, "growth_for_these_energies": {"favours_the_defect": "most", "chemical_potentials_from_elements_at_0_K_eV": {"Al": -1.11, "Ge": -0.2}, "in_equilibrium_with": ["solid KAs from the Materials Project", "solid K₃Al₂As₃ from the Materials Project"]}}, "structure": {"cell": {"a": 6.957, "b": 13.291, "c": 6.528}, "sites": [["K", "8j", 0.1662, 0.3575, 0], ["Ge", "4a", 0, 0, 0.25], ["As", "8j", 0.1736, 0.1039, 0]], "relaxed_in": "r²SCAN+rVV10", "starting_structure": "a measured one from the Crystallography Open Database"}, "ground_state": {"method": "r²SCAN+rVV10", "program": "our DFT code", "energy_above_hull_meV_per_atom": 0, "magnetic_order": "none"}, "notes_on_the_results": {"notes": ["Aligned by the mean electrostatic potential, HSE06's valence-band top lies 0.23 eV below r²SCAN+rVV10's, and its conduction-band bottom 0.26 eV above r²SCAN+rVV10's, whose gap is 1.09 eV with the supercell's settings. Unless it is said below, a deep level stays put while those edges move, so its depth changes by that edge's shift.", "The level (0/−1) isn't settled: at a charge of 0, the search for a trapped hole found only one that has at most a quarter of its orbital on any one atom, and whose depth this method can't give. It isn't known whether the defect can turn positive.", "At a charge of −1, it has 4 As at 2.49 Å, where Ge had 4 As at 2.46 Å.", "At a charge of +1 it or the atoms near it can rearrange, but the best such structure that was found misses being stable by 0.23 eV where it comes nearest: it has 4 As at 2.40 to 2.50 Å, where Ge had 4 As at 2.46 Å, and lies 0.6 Å off the site, and 4 As atoms have moved 0.6 to 0.7 Å towards the defect's site, and two As have formed a bond of 2.64 Å.", "These further numbers aren't settled. A state at a charge of 0 isn't counted, since a carrier might trap itself more deeply. If it is counted, then by r²SCAN+rVV10's own states, at +1, 0 and −1, (0/−1) lies 0.41 eV above the valence-band top. At a charge of 0 the search for a trapped hole found one that is bound by 0.49 eV, but only 14% of it lies on its leading atom. The distortion that traps the hole costs 0.13 eV, so that its light would peak at 0.95 eV.", "These numbers aren't settled, and are only for information. With the Fermi level at the valence-band top, the formation energy came out at 0.79 eV or less at a charge of 0. A bound isn't a run's energy, but that of the next charge with a weakly bound carrier added.", "With the Fermi level less than 0.63 eV below the conduction-band bottom its energy is below zero, so it would form until it had pushed the Fermi level back.", "The remaining notes are on the crystal's structure and ground state.", "At its size, the gap in r²SCAN+rVV10 is typically 20 to 40% too narrow, by our tests, and can be under half the real one."]}, "run_times": {"this_property": ["Our DFT code, r²SCAN single point, 2 runs (10 atoms): 6 s (32 k-points) and 16 s (128 k-points) on 4 vCPUs (AMD EPYC).", "Our DFT code, r²SCAN single point with band energies, 3 runs (10 atoms, 32 k-points): from 12 s (bands at 17 k-points) to 22 s (bands at 61 k-points) on 4 vCPUs (AMD EPYC), summing to 46 s.", "Our DFT code, HSE06 single point with band energies (10 atoms, 48 k-points, bands at 2 k-points): 22 min on 16 vCPUs (Intel Xeon).", "Our DFT code, r²SCAN single point with band energies (10 atoms, 75 k-points, bands at 4 k-points): 14 s on 4 vCPUs (Intel Xeon).", "Our DFT code, r²SCAN DFPT Γ-point phonons, permittivity and Born charges with their ground state (10 atoms, 75 k-points, further k-points of its own for the field's response): 53 s on 16 vCPUs (Intel Xeon).", "pydefect, finite-size charge corrections, 14 runs: 2 to 3 s each on 4 vCPUs, summing to 30 s.", "Its runs, timed or not, include those on the perfect crystal, and any on an element, but not those behind its hull of competing phases."]}}